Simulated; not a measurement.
{"series": "Sr on Al's site in different crystals", "what_changes": "the host, in order of its band gap", "about": "These values are gathered from the members' own records, and the series may have further members that aren't given here. A pair of members is compared in the methods that have both. The methods disagree on it if two put it in opposite orders, each by more than any stated margin, and it's otherwise too close to tell if one is within that margin. Signs are counted likewise. A percentage is null where the mean size is within the margin. Agreement between methods doesn't show that they're right.", "quantities": [{"quantity": "the donor level, at which it stops being positive, in eV below the conduction-band bottom", "methods_and_checks": ["Each member is one guest atom in a supercell at one k-point, corrected for the cell's size, and usually by a larger cell in r²SCAN, which in narrow gaps has four. With VASP its structures were searched for in PBEsol and relaxed in r²SCAN, with rVV10 where that is named. The hybrids HSE06 and DD-RSH-CAM, in our DFT code, start mainly from those and from each other's, and r²SCAN's levels are set against HSE06's band edges, so the three aren't independent. Spin–orbit coupling is left out. Where an element has several sites, members may be on different ones. A value that isn't settled is left out, and the members' own records have further doubts. On 104 measured levels r²SCAN was 14% of the gap off on average, which passed our mark. It missed on 3d metals on a site and in Ge. On 105 measured levels HSE06 was 13% of the gap off on average, which passed our mark. It missed on 3d metals on a site, on interstitials and in Ge. On 98 measured levels DD-RSH-CAM was 16% of the gap off on average, which passed our mark. It missed on 3d metals on a site, on interstitials, in Ge, on single acceptors, on interstitial hydrogen and on 3d metals. The tests of the method as it's run here weren't blind: the calculation, and our rules for which values count, were refined after results on those cases had been seen, though nothing was fitted to them. In earlier blind tests against measurement, all three passed our mark on hydrogen and missed it on single donors, and r²SCAN passed it on 3d metals and missed it on single acceptors. A level in the gap is never negative, so the tally of signs says nothing here."], "members": [{"member": "In3AlAs4 (P-43m)", "note": "None is counted, though there may be one, in each method."}, {"member": "GaAlSb2 (P-4m2)", "note": "None is counted, though there may be one, in each method."}, {"member": "Al2SbAs (P-4m2)", "r²SCAN+rVV10": 1.17, "HSE06": 1.15, "DD-RSH-CAM": 1.2}, {"member": "Ga7AlAs8 (F-43m)", "note": "None is counted, though there may be one, in each method."}, {"member": "Al4Sb3As (P-43m)", "note": "None was found in each method."}, {"member": "Ga3AlAs4 (P-43m)", "note": "None is counted, though there may be one, in r²SCAN. At a charge of +1 the larger supercell gave no usable energy for its lowest state.", "HSE06": 1.63, "DD-RSH-CAM": 1.78}, {"member": "Al8SbAs7 (F-43m)", "note": "None is counted, though there may be one, in each method."}, {"member": "AlSb (F-43m)", "note": "It isn't settled in r²SCAN+rVV10.", "HSE06": 1.71, "DD-RSH-CAM": 1.67}, {"member": "GaAlAs2 (P-4m2)", "note": "None is counted, though there may be one, in r²SCAN and HSE06.", "DD-RSH-CAM": 1.99}, {"member": "AlAs (F-43m)", "note": "It isn't settled in r²SCAN.", "HSE06": 1.67, "DD-RSH-CAM": 1.7}, {"member": "InAl3As4 (P-43m)", "note": "None is counted, though there may be one, in each method."}, {"member": "Ga3AlP4 (P-43m)", "r²SCAN": 2.19, "HSE06": 2.24, "DD-RSH-CAM": 2.23}, {"member": "InAlP2 (P-4m2)", "r²SCAN": 2.22, "HSE06": 2.2, "DD-RSH-CAM": 2.21}, {"member": "AlP (F-43m)", "note": "It isn't settled in r²SCAN.", "HSE06": 1.85, "DD-RSH-CAM": 1.93}, {"member": "GaAl3P4 (P-43m)", "note": "It isn't settled in r²SCAN.", "HSE06": 2.11, "DD-RSH-CAM": 2.15}, {"member": "InAl3P4 (P-43m)", "note": "None was found in r²SCAN.", "HSE06": 2.36, "DD-RSH-CAM": 2.39}, {"member": "YAl3N4 (Cm)", "note": "None is counted, though there may be one, in r²SCAN.", "HSE06": 3.67, "DD-RSH-CAM": 3.52}, {"member": "InAl7N8 (Cm)", "note": "None is counted, though there may be one, in r²SCAN.", "HSE06": 4.04, "DD-RSH-CAM": 4.11}, {"member": "Al7BN8 (Cm)", "note": "It is (+1/−1) in HSE06 and DD-RSH-CAM. It isn't settled in r²SCAN.", "HSE06": 3.53, "DD-RSH-CAM": 3.75}, {"member": "LaAlO3 (R-3c)", "note": "It is (+1/−1) in HSE06 and DD-RSH-CAM. It isn't settled in r²SCAN.", "HSE06": 4.41, "DD-RSH-CAM": 4.62}, {"member": "GaAl7N8 (Cm)", "note": "None is counted, though there may be one, in r²SCAN.", "HSE06": 4.53, "DD-RSH-CAM": 4.64}, {"member": "ScAl7N8 (Cm)", "note": "None is counted, though there may be one, in r²SCAN. It isn't settled in HSE06 and DD-RSH-CAM."}, {"member": "AlN (P6_3mc)", "note": "None is counted, though there may be one, in r²SCAN.", "HSE06": 4.92, "DD-RSH-CAM": 5.03}, {"member": "Y3Al5O12 (Ia-3d)", "note": "It is (+1/−1) in HSE06 and DD-RSH-CAM. It isn't settled in r²SCAN.", "HSE06": 5.4, "DD-RSH-CAM": 6.0}, {"member": "MgAl2O4 (Fd-3m)", "note": "None is counted, though there may be one, in r²SCAN.", "HSE06": 6.66, "DD-RSH-CAM": 7.07}, {"member": "Al2O3 (R-3c)", "note": "None is counted, though there may be one, in r²SCAN.", "HSE06": 7.05, "DD-RSH-CAM": 7.67}], "agreement": {"margin": 0.05, "all methods": {"on_each_member's_sign": {"agree": 18, "disagree": 0}, "on_each_pair's_order": {"agree": 147, "disagree": 2, "too_close_to_tell": 4}}, "HSE06 against DD-RSH-CAM": {"on_each_member's_sign": {"agree": 18, "disagree": 0}, "on_each_pair's_order": {"agree": 147, "disagree": 2, "too_close_to_tell": 4}, "mean_difference": -0.141, "mean_absolute_difference_as_percent_of_the_mean_size": 4.6, "mean_absolute_difference_in_changes_between_members_as_percent_of_their_mean_size": 9.9}, "r²SCAN against DD-RSH-CAM": {"on_each_member's_sign": {"agree": 2, "disagree": 0}, "on_each_pair's_order": {"agree": 0, "disagree": 0, "too_close_to_tell": 1}, "mean_difference": -0.015, "mean_absolute_difference_as_percent_of_the_mean_size": 1.1, "mean_absolute_difference_in_changes_between_members_as_percent_of_their_mean_size": null}}}, {"quantity": "the acceptor level, at which it turns negative, in eV above the valence-band top", "methods_and_checks": ["Each member is one guest atom in a supercell at one k-point, corrected for the cell's size, and usually by a larger cell in r²SCAN, which in narrow gaps has four. With VASP its structures were searched for in PBEsol and relaxed in r²SCAN, with rVV10 where that is named. The hybrids HSE06 and DD-RSH-CAM, in our DFT code, start mainly from those and from each other's, and r²SCAN's levels are set against HSE06's band edges, so the three aren't independent. Spin–orbit coupling is left out. Where an element has several sites, members may be on different ones. A value that isn't settled is left out, and the members' own records have further doubts. On 104 measured levels r²SCAN was 14% of the gap off on average, which passed our mark. It missed on 3d metals on a site and in Ge. On 105 measured levels HSE06 was 13% of the gap off on average, which passed our mark. It missed on 3d metals on a site, on interstitials and in Ge. On 98 measured levels DD-RSH-CAM was 16% of the gap off on average, which passed our mark. It missed on 3d metals on a site, on interstitials, in Ge, on single acceptors, on interstitial hydrogen and on 3d metals. The tests of the method as it's run here weren't blind: the calculation, and our rules for which values count, were refined after results on those cases had been seen, though nothing was fitted to them. In earlier blind tests against measurement, all three passed our mark on hydrogen and missed it on single donors, and r²SCAN passed it on 3d metals and missed it on single acceptors. A level in the gap is never negative, so the tally of signs says nothing here."], "members": [{"member": "In3AlAs4 (P-43m)", "note": "It rests on a trapped carrier's orbital in r²SCAN+rVV10.", "r²SCAN+rVV10": 0.38, "HSE06": 0.3, "DD-RSH-CAM": 0.37}, {"member": "GaAlSb2 (P-4m2)", "note": "A spread carrier makes it less sure in HSE06 and DD-RSH-CAM.", "r²SCAN+rVV10": 0.11, "HSE06": 0.2, "DD-RSH-CAM": 0.23}, {"member": "Al2SbAs (P-4m2)", "r²SCAN+rVV10": 0.52, "HSE06": 0.4, "DD-RSH-CAM": 0.48}, {"member": "Ga7AlAs8 (F-43m)", "r²SCAN": 0.51, "HSE06": 0.43, "DD-RSH-CAM": 0.49}, {"member": "Al4Sb3As (P-43m)", "r²SCAN+rVV10": 0.55, "HSE06": 0.42, "DD-RSH-CAM": 0.48}, {"member": "Ga3AlAs4 (P-43m)", "note": "At a charge of +1 the larger supercell gave no usable energy for its lowest state.", "r²SCAN": 0.57, "HSE06": 0.53, "DD-RSH-CAM": 0.61}, {"member": "Al8SbAs7 (F-43m)", "note": "It rests on a trapped carrier's orbital in r²SCAN. A spread carrier makes it less sure in HSE06 and DD-RSH-CAM.", "r²SCAN": 0.48, "HSE06": 0.36, "DD-RSH-CAM": 0.47}, {"member": "AlSb (F-43m)", "note": "It rests on a trapped carrier's orbital in r²SCAN+rVV10.", "r²SCAN+rVV10": 0.7, "HSE06": 0.56, "DD-RSH-CAM": 0.61}, {"member": "GaAlAs2 (P-4m2)", "note": "It rests on a trapped carrier's orbital in r²SCAN.", "r²SCAN": 0.71, "HSE06": 0.6, "DD-RSH-CAM": 0.69}, {"member": "AlAs (F-43m)", "note": "It rests on a trapped carrier's orbital in r²SCAN.", "r²SCAN": 0.89, "HSE06": 0.8, "DD-RSH-CAM": 0.94}, {"member": "InAl3As4 (P-43m)", "note": "It rests on a trapped carrier's orbital in r²SCAN.", "r²SCAN": 0.61, "HSE06": 0.46, "DD-RSH-CAM": 0.56}, {"member": "Ga3AlP4 (P-43m)", "r²SCAN": 0.75, "HSE06": 0.66, "DD-RSH-CAM": 0.77}, {"member": "InAlP2 (P-4m2)", "r²SCAN": 0.51, "HSE06": 0.35, "DD-RSH-CAM": 0.46}, {"member": "AlP (F-43m)", "note": "It rests on a trapped carrier's orbital in r²SCAN.", "r²SCAN": 1.07, "HSE06": 0.97, "DD-RSH-CAM": 1.12}, {"member": "GaAl3P4 (P-43m)", "note": "It rests on a trapped carrier's orbital in r²SCAN.", "r²SCAN": 0.83, "HSE06": 0.68, "DD-RSH-CAM": 0.8}, {"member": "InAl3P4 (P-43m)", "r²SCAN": 0.75, "HSE06": 0.65, "DD-RSH-CAM": 0.77}, {"member": "YAl3N4 (Cm)", "note": "It rests on a trapped carrier's orbital in r²SCAN.", "r²SCAN": 0.67, "HSE06": 0.48, "DD-RSH-CAM": 1.04}, {"member": "InAl7N8 (Cm)", "note": "It rests on a trapped carrier's orbital in r²SCAN.", "r²SCAN": 1.41, "HSE06": 1.09, "DD-RSH-CAM": 1.69}, {"member": "Al7BN8 (Cm)", "note": "It is (+1/−1) in HSE06 and DD-RSH-CAM. It rests on a trapped carrier's orbital in r²SCAN.", "r²SCAN": 1.83, "HSE06": 1.52, "DD-RSH-CAM": 2.15}, {"member": "LaAlO3 (R-3c)", "note": "It is (+1/−1) in HSE06 and DD-RSH-CAM. It rests on a trapped carrier's orbital in r²SCAN.", "r²SCAN": 1.21, "HSE06": 1.07, "DD-RSH-CAM": 1.8}, {"member": "GaAl7N8 (Cm)", "note": "It rests on a trapped carrier's orbital in r²SCAN.", "r²SCAN": 1.7, "HSE06": 1.33, "DD-RSH-CAM": 1.98}, {"member": "ScAl7N8 (Cm)", "note": "It rests on a trapped carrier's orbital in r²SCAN.", "r²SCAN": 1.6, "HSE06": 1.29, "DD-RSH-CAM": 1.9}, {"member": "AlN (P6_3mc)", "note": "It rests on a trapped carrier's orbital in r²SCAN.", "r²SCAN": 1.68, "HSE06": 1.29, "DD-RSH-CAM": 1.98}, {"member": "Y3Al5O12 (Ia-3d)", "note": "It is (+1/−1) in HSE06 and DD-RSH-CAM. It rests on a trapped carrier's orbital in r²SCAN.", "r²SCAN": 1.35, "HSE06": 0.88, "DD-RSH-CAM": 2.08}, {"member": "MgAl2O4 (Fd-3m)", "note": "It rests on a trapped carrier's orbital in r²SCAN.", "r²SCAN": 1.87, "HSE06": 1.02, "DD-RSH-CAM": 2.55}, {"member": "Al2O3 (R-3c)", "note": "It rests on a trapped carrier's orbital in r²SCAN.", "r²SCAN": 2.16, "HSE06": 1.27, "DD-RSH-CAM": 2.51}], "agreement": {"margin": 0.05, "all methods": {"on_each_member's_sign": {"agree": 26, "disagree": 0}, "on_each_pair's_order": {"agree": 272, "disagree": 20, "too_close_to_tell": 33}}, "DD-RSH-CAM against HSE06": {"on_each_member's_sign": {"agree": 26, "disagree": 0}, "on_each_pair's_order": {"agree": 273, "disagree": 19, "too_close_to_tell": 33}, "mean_difference": 0.382, "mean_absolute_difference_as_percent_of_the_mean_size": 50.6, "mean_absolute_difference_in_changes_between_members_as_percent_of_their_mean_size": 99.8}, "r²SCAN against HSE06": {"on_each_member's_sign": {"agree": 21, "disagree": 0}, "on_each_pair's_order": {"agree": 179, "disagree": 8, "too_close_to_tell": 23}, "mean_difference": 0.259, "mean_absolute_difference_as_percent_of_the_mean_size": 30.6, "mean_absolute_difference_in_changes_between_members_as_percent_of_their_mean_size": 55.7}, "r²SCAN+rVV10 against HSE06": {"on_each_member's_sign": {"agree": 5, "disagree": 0}, "on_each_pair's_order": {"agree": 9, "disagree": 0, "too_close_to_tell": 1}, "mean_difference": 0.076, "mean_absolute_difference_as_percent_of_the_mean_size": 29.8, "mean_absolute_difference_in_changes_between_members_as_percent_of_their_mean_size": 60.7}}}, {"quantity": "formation energy from the elements at 0 K, with the Fermi level in mid-gap, in eV", "methods_and_checks": ["The guest comes from its element at 0 K, and any atom that it replaces returns to its own, so no compound limits their chemical potentials. The Fermi level is in the middle of HSE06's gap, and each method has its own lowest charge there. The elements have r²SCAN's structures and magnetic orders in each method, but for weak moments and moves worth under 0.05 eV, and any change that r²SCAN found in a larger supercell is added in each. Unless it's noted otherwise, the r²SCAN and rev-vdW-DF2 values are VASP's, shifted by our DFT code's difference from it on single points in r²SCAN. The HSE06 value comes from the same code and supercells as its levels, with no dispersion forces. The rev-vdW-DF2 value comes from single points in VASP on r²SCAN's structures and spins, at each charge within 0.5 eV of the lowest in r²SCAN. HSE06's and rev-vdW-DF2's formation energies haven't been checked against measurements."], "members": [{"member": "In3AlAs4 (P-43m)", "r²SCAN+rVV10": 0.66, "HSE06": 0.94, "rev-vdW-DF2": 0.95}, {"member": "GaAlSb2 (P-4m2)", "r²SCAN+rVV10": 0.72, "HSE06": 0.92, "rev-vdW-DF2": 0.68}, {"member": "Al2SbAs (P-4m2)", "r²SCAN+rVV10": 0.64, "HSE06": 0.86, "rev-vdW-DF2": 0.83}, {"member": "Ga7AlAs8 (F-43m)", "r²SCAN": 1.52, "HSE06": 1.72, "rev-vdW-DF2": 1.4}, {"member": "Al4Sb3As (P-43m)", "r²SCAN+rVV10": 0.52, "HSE06": 0.69, "rev-vdW-DF2": 0.65}, {"member": "Ga3AlAs4 (P-43m)", "note": "At a charge of +1 the larger supercell gave no usable energy for its lowest state.", "r²SCAN": 1.47, "HSE06": 1.66, "rev-vdW-DF2": 1.62}, {"member": "Al8SbAs7 (F-43m)", "r²SCAN": 0.76, "HSE06": 0.88, "rev-vdW-DF2": 0.97}, {"member": "AlSb (F-43m)", "r²SCAN+rVV10": 0.57, "HSE06": 0.73, "rev-vdW-DF2": 0.51}, {"member": "GaAlAs2 (P-4m2)", "r²SCAN": 1.35, "HSE06": 1.52, "rev-vdW-DF2": 1.37}, {"member": "AlAs (F-43m)", "note": "The charge in mid-gap is −1 in r²SCAN, −1 in HSE06, 0 in rev-vdW-DF2.", "r²SCAN": 1.31, "HSE06": 1.47, "rev-vdW-DF2": 1.39}, {"member": "InAl3As4 (P-43m)", "r²SCAN": 0.72, "HSE06": 0.87, "rev-vdW-DF2": 0.93}, {"member": "Ga3AlP4 (P-43m)", "r²SCAN": 2.12, "HSE06": 2.24, "rev-vdW-DF2": 2.13}, {"member": "InAlP2 (P-4m2)", "r²SCAN": 0.91, "HSE06": 1.0, "rev-vdW-DF2": 0.99}, {"member": "AlP (F-43m)", "r²SCAN": 2.03, "HSE06": 2.11, "rev-vdW-DF2": 2.01}, {"member": "GaAl3P4 (P-43m)", "r²SCAN": 2.0, "HSE06": 2.08, "rev-vdW-DF2": 2.02}, {"member": "InAl3P4 (P-43m)", "r²SCAN": 1.38, "HSE06": 1.45, "rev-vdW-DF2": 1.44}, {"member": "YAl3N4 (Cm)", "r²SCAN": 2.14, "HSE06": 2.17, "rev-vdW-DF2": 2.08}, {"member": "InAl7N8 (Cm)", "r²SCAN": 4.27, "HSE06": 4.25, "rev-vdW-DF2": 4.15}, {"member": "Al7BN8 (Cm)", "r²SCAN": 4.33, "HSE06": 4.29, "rev-vdW-DF2": 4.26}, {"member": "LaAlO3 (R-3c)", "r²SCAN": 6.84, "HSE06": 6.57, "rev-vdW-DF2": 6.52}, {"member": "GaAl7N8 (Cm)", "r²SCAN": 4.9, "HSE06": 4.89, "rev-vdW-DF2": 4.73}, {"member": "ScAl7N8 (Cm)", "r²SCAN": 3.89, "HSE06": 3.91, "rev-vdW-DF2": 3.74}, {"member": "AlN (P6_3mc)", "r²SCAN": 4.82, "HSE06": 4.8, "rev-vdW-DF2": 4.63}, {"member": "Y3Al5O12 (Ia-3d)", "r²SCAN": 3.96, "HSE06": 3.9, "rev-vdW-DF2": 3.78}, {"member": "MgAl2O4 (Fd-3m)", "r²SCAN": 4.64, "HSE06": 4.6, "rev-vdW-DF2": 4.53}, {"member": "Al2O3 (R-3c)", "r²SCAN": 4.67, "HSE06": 4.58, "rev-vdW-DF2": 4.61}], "agreement": {"margin": 0.1, "all methods": {"on_each_member's_sign": {"agree": 26, "disagree": 0}, "on_each_pair's_order": {"agree": 288, "disagree": 0, "too_close_to_tell": 37}}, "rev-vdW-DF2 against HSE06": {"on_each_member's_sign": {"agree": 26, "disagree": 0}, "on_each_pair's_order": {"agree": 292, "disagree": 0, "too_close_to_tell": 33}, "mean_difference": -0.0838, "mean_absolute_difference_as_percent_of_the_mean_size": 3.9, "mean_absolute_difference_in_changes_between_members_as_percent_of_their_mean_size": 5.6}, "r²SCAN against HSE06": {"on_each_member's_sign": {"agree": 21, "disagree": 0}, "on_each_pair's_order": {"agree": 195, "disagree": 0, "too_close_to_tell": 15}, "mean_difference": -0.0443, "mean_absolute_difference_as_percent_of_the_mean_size": 3.3, "mean_absolute_difference_in_changes_between_members_as_percent_of_their_mean_size": 6.7}, "r²SCAN+rVV10 against HSE06": {"on_each_member's_sign": {"agree": 5, "disagree": 0}, "on_each_pair's_order": {"agree": 4, "disagree": 0, "too_close_to_tell": 6}, "mean_difference": -0.206, "mean_absolute_difference_as_percent_of_the_mean_size": 24.9, "mean_absolute_difference_in_changes_between_members_as_percent_of_their_mean_size": 42.0}}}]}